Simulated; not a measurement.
{"formula": "FrMg4Bi2Sb", "space_group": "P4/mmm", "property": "refractive index and optical absorption", "method": {"name": "r²SCAN+rVV10 by independent particles, moved to HSE06's gap, without excitons, local fields, phonons or spin–orbit coupling", "program": "dft", "known_error": "In our test on PbTe, whose gap spin–orbit coupling nearly closes, this method falsely made it a solar cell of 28% efficiency."}, "notes": ["If p, d or f levels of Bi and Sb form a band edge, spin–orbit coupling mixes them, which can shrink the spread between polarisations.", "The onsets share the error of HSE06's gap. In our tests on 56 compounds of Tl, Pb or Bi, HSE06 without spin–orbit coupling missed the measured gap by 0.5 eV on average, and was usually too wide.", "The remaining notes are on the crystal's structure and ground state.", "Nearly all the compounds of Fr from which the hull is built are copies of like elements' compounds, so a missing competing phase is likelier than usual.", "The ground state's two gaps alone don't show whether spin–orbit coupling has inverted the bands.", "Without spin–orbit coupling, the gap in r²SCAN+rVV10 of a compound of Pb, Bi or Po can be far wider than the real one, as it is in PbTe and Bi₂Te₃.", "With spin–orbit coupling a gap in r²SCAN+rVV10 is usually too narrow, unless the bands are inverted, so it needn't be nearer the real one than the gap without."], "caution": "Some of these results are doubtful; see the notes after them.", "values": {"refractive_index_at_long_wavelengths": 3.05, "electronic_permittivity": 9.31, "refractive_index_at_589_nm": 3.69, "refractive_index_at_589_nm_by_polarisation": {"across c": 3.68, "along c": 3.71}, "birefringence_at_long_wavelengths": 0.0, "birefringence_at_589_nm": 0.037, "abbe_number": null, "onset_of_direct_absorption_at_1_per_μm_eV": 1.67, "onset_above_band_gap_eV": 0.33, "onset_of_direct_absorption_at_10_per_μm_eV": 2.57, "direct_absorption_at_589_nm_per_μm": 3.7, "efficiency_of_an_ideal_solar_cell_0.5_μm_thick_by_direct_absorption_percent": 27.2}, "structure": {"cell": {"a": 4.766, "c": 11.587}, "sites": [["Fr", "1a", 0, 0, 0], ["Mg", "4i", 0, 0.5, 0.3434], ["Bi", "2h", 0.5, 0.5, 0.2037], ["Sb", "1b", 0, 0, 0.5]], "relaxed_in": "r²SCAN+rVV10", "starting_structure": "a guess, made by putting other elements into another crystal's structure, with its cell estimated from like compounds, by learned potentials and a fit to DFT's volumes"}, "ground_state": {"method": "r²SCAN+rVV10", "program": "dft", "energy_above_hull_meV_per_atom": 0, "magnetic_order": "none"}, "notes_on_the_results": {"notes": ["Spin–orbit coupling takes much of HSE06's gap, so this spectrum, which lacks it, may be far from the real one.", "Every transition is moved up by 0.14 eV, which makes the least direct gap 1.34 eV, as in HSE06. That is also its band gap.", "The transition across r²SCAN+rVV10's least direct gap, at Γ, is allowed: its Kane energy 2|p|²/m is 2.14 eV, as a mean over polarisations (3.1 across c and 0.29 along c). That is summed over the 3 transitions within about 0.03 eV of the lowest.", "Direct absorption that is under 1 per μm, but can still matter in a thick piece, begins at the least direct gap of 1.34 eV.", "Some polarisation reaches 1 per μm at 1.40 eV, and at 1.73 eV all of them do, a spread of 0.33 eV. By axis, it is first reached at 1.40 eV across c and 1.73 eV along c.", "Up to 8 eV, the mean ε₂, smoothed by 0.1 eV, has a peak of 24 at 3.7 eV.", "Light of 589 nm lies above the direct gap, so the index there is the real part of a complex one, which we haven't tested and which can change fast with the wavelength. The mean index rises by 0.8136 from 656 to 486 nm, for an Abbe number of 3.3, which doesn't count, since the crystal absorbs at or near those wavelengths.", "Sunlight (AM1.5G) offers 35.0 mA/cm² above the band gap of 1.34 eV, of which a film 500 nm thick on a mirror, with no reflection at its front, absorbs 28.4. With only the radiative loss of a perfect absorber with that gap, a film's efficiency would be 27.2%.", "Spin–orbit coupling, which is left out, narrows the least direct gap by 0.56 eV, and may move the onsets by as much. The absorption at 589 nm could then be much stronger. A solar cell's efficiency could be far from this one."]}, "run_times": {"this_property": ["HSE06 single point with band energies (8 atoms, 64 k-points, bands at 1 k-point): 16 s on 16 vCPUs (Intel Xeon).", "r²SCAN+rVV10 single point with independent-particle optics, 2 runs (8 atoms, 72 k-points): 49 s (1 k-point for the optics, 14 empty bands) and 3.1 min (46 empty bands, k·p interpolation between the k-points) on 4 vCPUs (Intel Xeon).", "Together these used 20 vCPU-minutes."]}}